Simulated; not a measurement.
{"fragment": "Al(CH3)3", "formula": "AlC3H9", "covered_by": "Al*, 13 in the cell, or 14.3 a nm²", "face": "CoAl(110)", "about": "Part of a network of reactions for the thermal atomic layer deposition of CoAl on itself. The slab was cut from the crystal at rev-vdW-DF2's lattice (a = 2.839 Å), and is 6.2 Å thick, with its lowest 50% of atoms held and Al and Co outermost. It's the face that NiAl and RhAl have lowest in rev-vdW-DF2, and its surface energy is 5% above that of CoAl's own lowest, (210), at the middle of the film's range of chemical potentials. In rev-vdW-DF2's tests of this slab with Cl, CO and an adatom, a finer k-mesh than the energies' moved an energy of adsorption by up to 0.02 eV (0.8%), a wider cell (where the site was the same) by 0.006 eV (0.3%), and more held layers by 0.04 eV (1.9%), where the percentages are of those energies' mean size. The clean slab has no moment in rev-vdW-DF2, but r²SCAN+rVV10 has a magnetic state that is 41 meV an atom lower, which isn't used.", "method": "Plane-wave PAW DFT in our DFT code. rev-vdW-DF2 made the structures and vibrations, from starts that learned potentials proposed, and r²SCAN+rVV10, optB88-vdW and RPBE are single points on those structures. optB88-vdW is close kin to rev-vdW-DF2, so their agreement shows little. RPBE has no dispersion, so it binds large fragments too weakly, to the slab and to each other. A star marks what is adsorbed. Energies are electronic, with no zero-point energy unless they say so. PET-MAD ran with D3 dispersion. The slab is Al32Co32, with its lowest 32 atoms held, in a cell of 0.91 nm² by 25 Å, with a dipole correction. Its k-mesh is 2×2 shifted for structures and 3×3 shifted for energies, which are extrapolated from a Gaussian smearing of 0.2 eV. Each energy had a search for lower electronic states. rev-vdW-DF2's also tested for a magnet, and the other methods have spin only where it found one. In a bond or a structure the slab's atoms are marked (s) and the layer's (l), and z is from the slab's highest atom under the layer alone. Atoms count as bonded within 1.22 times the sum of their covalent radii plus 0.1 Å, and hollows of different stacking aren't told apart. Wavenumbers are with the slab held still, so by the reduced mass the stretch of a bond to one of its atoms is too low, by up to about half where that atom is much the lighter. The layer is held still too, so the stretch of a heavy atom's bond to one of its light atoms can be several times too low. The layer serves as the surface. Its atoms stay near their places in the lowest arrangement found in which all touch the slab, and none of the slab's moves by over about 1.8 Å. Each energy is taken against that layer alone. Whatever the equation names is added to the whole layer. Whether such a layer would form, or last at a process's temperature, isn't tested here.", "the_layer_alone_in_rev-vdW-DF2": {"copies_by_their_bonds": {"Al to 2 Al and 2 Co": 8, "Al to 2 Al": 3, "no bond to the slab": 2}, "contacts_of_bonding_length_between_copies": {"Al–Al": 30}}, "known_errors": ["Against 9 binding energies of H, O and small molecules on Ru, Rh and Ir, derived from measurements, the mean absolute error was 0.33 eV (29% of the mean size) in rev-vdW-DF2, 0.49 (43%) in r²SCAN+rVV10, 0.33 (29%) in optB88-vdW and 0.29 (25%) in RPBE. In rev-vdW-DF2, all of them were too strong. RPBE's error is mostly that of NH₃ and two alkanes, which it binds too weakly or not at all. In rev-vdW-DF2, 7 differences between them of over 0.2 eV (0.61 on average) were 25% off, and 100% had the right sign. So rev-vdW-DF2 missed our pass mark (0.2 eV and 25%, with differences under 50% off and 85% right in sign). Trends between faces are barely tested. No measured case had a halogen, a precursor or a large ligand, or was on Mo or a compound.", "In all 26 whole reactions that were checked against tabulated enthalpies (of metal halides, carbonyls and RuO₄), all four methods put the way from the gaseous precursor to the film too far uphill, by a mean 1.6 to 1.9 eV a molecule (47% to 57% of the mean size). Their spread doesn't show this error, and how it's shared among the steps is unknown.", "That check is of clean faces. Among spectators only two values were checked, water's binding among O on Ru and CO's barrier to burning among O on Rh (with 0.44 of a layer, against the measured 0.5), and the mean absolute error was 0.18 eV (20% of the mean size) in rev-vdW-DF2, 0.33 (37%) in r²SCAN+rVV10, 0.18 (21%) in optB88-vdW and 0.27 (30%) in RPBE. These are too few for a pass.", "A lower arrangement may exist. A fragment that is no step's reactant has seldom had such a start.", "Of 161 random states and tops on covered faces, a search twice as long from another seed found one lower by over 0.1 eV for 29 (18%), by 1.12 eV at most, and only a higher one for 25. It found one for 1 of the 2 that had none.", "In 14 random cases with no spin in the narrower cells, VASP's r²SCAN+rVV10 gave the saddles' heights over their two ends within 0.008 eV of this program's on average (1.0% of their mean size), and 0.04 eV at worst."], "search": "The learned potential PET-MAD relaxed 112 starts, and then 64 changes to the lowest. The starts brought the free molecule down onto the layer, and as that could bond its centre to the surface, 48 more were docked. Another learned potential relaxed the lowest again, with more starts. DFT relaxed 5 of the proposed structures.", "reaction": "Al(CH3)3(g) → Al(CH3)3*", "its_energy_eV": {"covered": {"rev-vdW-DF2": -1.31, "r²SCAN+rVV10": -1.51, "optB88-vdW": -1.33, "RPBE": -0.61, "range": "0.90 eV, 76% of their mean size (0.20 eV without RPBE)", "signs": "agree"}, "clean": {"rev-vdW-DF2": -1.33, "r²SCAN+rVV10": -1.7, "optB88-vdW": -1.21, "RPBE": -0.18}}, "rise_from_the_clean_face_eV": {"rev-vdW-DF2": 0.01, "r²SCAN+rVV10": 0.19, "optB88-vdW": -0.12, "RPBE": -0.43, "range": "0.62 eV, 331% of their mean size (0.31 eV without RPBE)", "signs": "differ"}, "in_rev-vdW-DF2": {"bonded": "Al to 3 Al; C to 1 Al (×2)", "bonded_on_the_clean_face": "Al to 1 Al and 2 Co; C to 1 Co (×2)", "bonds_to_the_slab_Å": {"Al1–Al(l)": [2.67, 2.71, 2.74], "C2–Al(l)": [2.13], "C6–Al(l)": [2.37]}, "own_bonds_Å": {"Al1–C2": 2.25, "Al1–C6": 2.1, "Al1–C10": 1.97}, "bader_charge_e": "not given, as its basins were doubtful", "work_function_eV": {"the_layer_alone": 4.09, "with_it": 3.64}, "wavenumbers_cm-1": "64 77 79 106 116 134 153 168 189 220 232 282 386 453 518 557 604 612 654 671 674 1169 1199 1211 1372 1386 1393 1395 1400 1406 2877 2902 2918 2924 2944 2992 3000 3003 3015", "structure_Å": "Al1 0.00 0.00 4.61; C2 -0.88 1.89 5.45; H3 -0.74 2.99 5.50; H4 -1.89 1.66 5.82; H5 -0.16 1.55 6.23; C6 1.97 0.21 5.32; H7 1.77 -0.39 6.22; H8 2.11 1.27 5.61; H9 2.97 -0.15 5.02; C10 -0.96 -1.32 5.70; H11 -2.04 -1.31 5.48; H12 -0.60 -2.34 5.48; H13 -0.83 -1.14 6.78; Al(l) -1.01 2.17 3.34; Al(l) 2.20 -0.09 2.98; Al(l) -0.32 -0.10 1.96"}, "doubts": ["Some of these results are doubtful; see the notes after them."], "notes_on_the_results": {"doubts": ["In rev-vdW-DF2 4 of 5 starts of Al(CH3)3* didn't stay as they were. The lowest of those became Al(CH3)2* + CH3*, 0.32 eV below the given state, which may be short-lived.", "On PET-MAD 64 of 112 starts of Al(CH3)3* broke up, so it may split as it lands. Its state is only the lowest that stayed whole.", "In rev-vdW-DF2 1 of 4 starts of Al(CH3)3* on the clean face didn't stay as they were. The lowest of those became Al(CH3)2* + CH3*, 0.58 eV below the given state, which may be short-lived.", "On PET-MAD 50 of 112 starts of Al(CH3)3* on the clean face broke up, so it may split as it lands. Its state is only the lowest that stayed whole."]}, "run_times": ["a search for a fragment's layers with the learned potential PET-MAD (84 atoms): 1,540 s on 16 vCPUs (AMD EPYC).", "anneals by molecular dynamics, and relaxations with a learned potential, and not DFT (77 atoms): 107 s on one shared H100.", "relaxations with a learned potential, and not DFT, 2 runs (77 to 90 atoms): 1 to 20 s each on one shared H100.", "rev-vdW-DF2 relaxation of a slab in our DFT code, 10 runs (77 to 90 atoms): 40 to 295 s each on 16 vCPUs (AMD EPYC).", "rev-vdW-DF2 single point on a slab in our DFT code, with a search for lower electronic states, 4 runs (77 to 90 atoms): 25 to 481 s each on 16 vCPUs (AMD EPYC).", "a search for a fragment's poses with the learned potential PET-MAD (90 atoms): 1,281 s on 16 vCPUs (AMD EPYC).", "r²SCAN+rVV10 single point on a slab in our DFT code, with a search for lower electronic states, 2 runs (77 to 90 atoms): 115 to 118 s each on 16 vCPUs (AMD EPYC).", "optB88-vdW single point on a slab in our DFT code, with a search for lower electronic states, 2 runs (77 to 90 atoms): 29 to 45 s each on 16 vCPUs (AMD EPYC).", "RPBE single point on a slab in our DFT code, with a search for lower electronic states, 2 runs (77 to 90 atoms): 29 to 38 s each on 16 vCPUs (AMD EPYC).", "rev-vdW-DF2 force constants of an adsorbate by finite differences in our DFT code, 3 runs (90 atoms): 299 to 339 s each on 16 vCPUs (AMD EPYC)."]}